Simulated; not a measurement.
{"formula": "Na3P", "space_group": "P6_3/mmc", "property": "surface energy and band edges", "of": {"face": "(1 0 -1 0)", "termination": "half a plane of Na, with Na2P at 1.42 Å beneath it as cut"}, "method": {"name": "r²SCAN on a slab, with HSE06 for the band edges that are marked so", "program": "dft", "known_error": "In our tests on ten faces, ionisation energies were on average 0.4 eV off in HSE06 and 0.8 in r²SCAN, and up to 1.1 and 1.7 too low (MgO), and seven faces' affinities 0.3 and 0.4 eV off on average, and up to 0.9 and 1.2; the surface energy is untested."}, "notes": ["The cut leaves half of one plane on each side, and a face that ends in a whole plane can have very different values.", "The cut breaks 13.9 Na–P (2.85 to 3.21 Å) bonds per nm², for the two new faces together.", "The slab is bare and stoichiometric. A learned potential (PET-OMat) chose its cut and starting positions, from which r²SCAN relaxed it, with its middle held. A reconstruction may have been missed."], "structure": {"cell": {"a": 4.928, "c": 8.775}, "sites": [["Na", "2b", 0, 0, 0.25], ["Na", "4f", "1/3", "2/3", 0.5804], ["P", "2c", "1/3", "2/3", 0.25]], "relaxed_in": "r²SCAN", "starting_structure": "a measured one from the Crystallography Open Database", "slab": {"atoms": 40, "thickness_A": 21.3, "surface_cell": {"a": 4.93, "b": 8.78, "gamma": 90.0}}}, "values": {"surface_energy_J_per_m2": 0.36, "ionisation_energy_eV": 2.74, "electron_affinity_eV": 1.76, "ionisation_energy_hse06_eV": 2.92, "electron_affinity_hse06_eV": 1.83, "gap_at_face_eV": 0.98, "tensile_surface_stress_averaged_over_directions_N_per_m": 0.7, "outer_atoms_move_out_from_slab_middle_A": {"Na": -0.06}}, "ground_state": {"method": "r²SCAN", "program": "dft", "energy_above_hull_meV_per_atom": 0, "magnetic_order": "none"}, "notes_on_the_results": {"notes": ["The remaining notes are on the crystal's structure and ground state.", "At its size, the gap in r²SCAN is typically 20 to 40% too narrow, by our tests, and can be under half the real one."]}, "run_times": {"this_property": ["The learned potential PET-OMat, first guess at the structure, which DFT may not use (8 atoms): 11 s on 4 vCPUs (AMD EPYC).", "The learned potential PET-OMat, screening and relaxations of candidate slabs, 3 runs (at most 128 atoms): from 18 s (1 face) to 6.0 min (13 faces) on 16 vCPUs (AMD EPYC), summing to 7.0 min.", "r²SCAN relaxation in a fixed cell, 6 runs (cell with vacuum): from 7 s (16 atoms, 25 k-points, 3 steps) to 27 s (40 atoms, 15 k-points, 5 steps) on 16 vCPUs (AMD EPYC), summing to 85 s.", "r²SCAN single point, 9 runs: from 7 s (8 atoms, 144 k-points) to 41 s (24 atoms, 24 k-points, cell with vacuum) on 4 vCPUs (AMD EPYC), summing to 2.6 min.", "r²SCAN single point, 3 runs (cell with vacuum): from 14 s (24 atoms, 18 k-points) to 23 s (40 atoms, 24 k-points) on 16 vCPUs (AMD EPYC), summing to 58 s.", "r²SCAN single point with band energies, 3 runs (cell with vacuum): from 10 s (24 atoms, 36 k-points, bands at 12 k-points) to 40 s (40 atoms, 24 k-points, bands at 22 k-points) on 16 vCPUs, summing to 86 s.", "r²SCAN single point with band energies, 2 runs (8 atoms, bands at 1 k-point): 7 s (108 k-points) and 7 s (144 k-points) on 4 vCPUs (AMD EPYC).", "HSE06 single point with band energies (8 atoms, 108 k-points, bands at 1 k-point): 15 s on 16 vCPUs (AMD EPYC).", "HSE06 single point, 3 runs (cell with vacuum): from 21 s (16 atoms, 16 k-points) to 51 s (24 atoms, 8 k-points) on 16 vCPUs (AMD EPYC), summing to 1.9 min.", "Together these used 3.7 vCPU-hours.", "These runs were for 3 cuts of its faces together."]}}